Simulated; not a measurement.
{"formula": "Rh5PdIn6", "space_group": "Cmmm", "property": "plasma frequency and Fermi velocity", "method": {"name": "r²SCAN", "program": "The DFT code and BoltzTraP2 26.3.1", "known_error": "In our tests on 28 metals, its plasma frequencies missed the measured ones by 13% in the median and were mostly too high, most of all in the magnets Fe and FeSn, at 1.7 and 2.6 times the measured."}, "notes": ["BoltzTraP2 interpolated the bands from 3381 irreducible k-points. The sums over the Fermi surface are at 300 K, without spin–orbit coupling. The plasma frequency is Drude's, unscreened. All electrons are taken to have one mean free path λ, which isn't calculated. Correlations that make electrons heavier are left out."], "structure": {"cell": {"a": 4.603, "b": 13.817, "c": 6.271}, "sites": [["Rh", "2a", 0, 0, 0], ["Rh", "4i", 0, 0.3349, 0], ["Rh", "4j", 0, 0.3346, 0.5], ["Pd", "2d", 0, 0, 0.5], ["In", "4l", 0, 0.5, 0.2483], ["In", "8n", 0, 0.1683, 0.2494]], "relaxed_in": "r²SCAN", "starting_structure": "a calculated one from the Alexandria database"}, "values": {"plasma_frequency_eV": 4.78, "rms_fermi_velocity_1e5_m_per_s": 5.18, "resistivity_times_mean_free_path_1e-16_ohm_m2": 13.0, "lowest_plasma_frequency_eV": 4.23, "highest_plasma_frequency_eV": 5.19, "resistivity_times_mean_free_path_along_best_axis_1e-16_ohm_m2": 10.3, "resistivity_times_mean_free_path_along_worst_axis_1e-16_ohm_m2": 18.8}, "ground_state": {"method": "r²SCAN", "program": "dft", "energy_above_hull_meV_per_atom": 11, "magnetic_order": "none"}, "notes_on_the_results": {"notes": ["The plasma frequency is 5.19 eV along a, 4.86 along b and 4.23 along c, with a root mean square of 4.78. On their own k-mesh, these sums have 0.54 states per eV and atom at the Fermi level.", "The resistivity times λ is 10.3 × 10⁻¹⁶ Ω m² along a, 12.5 along b and 18.8 along c, with a harmonic mean of 13.0."]}, "run_times": {"this_property": ["r²SCAN single point with band energies, 12 runs (12 atoms, 216 k-points): from 11 s (bands at 192 k-points) to 42 s (bands at 1,127 k-points) on 16 vCPUs (AMD EPYC), summing to 5.0 min.", "BoltzTraP2, band interpolation and Boltzmann transport, 4 runs (12 atoms, 7 bands): from 9 s (80 irreducible k-points) to 14 s (1,222 irreducible k-points) on 4 vCPUs (Intel Xeon), summing to 43 s.", "BoltzTraP2, band interpolation and Boltzmann transport (12 atoms, 7 bands, 3,381 irreducible k-points): 52 s on 32 vCPUs (AMD EPYC).", "Together these used 1.8 vCPU-hours."]}}